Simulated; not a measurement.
{"formula": "Zn4B6O12S", "space_group": "I-43m", "property": "large polarons", "method": {"name": "r²SCAN, by Fröhlich's model and Feynman's solution of it, from the band masses, the Born charges and the vibrations at Γ", "program": "dft", "known_error": "In our tests on six simple semiconductors and halides, the electrons' coupling lay within 20% of the value that follows from measurements in five (listed by Devreese, arXiv:cond-mat/0004497) and was half of it in CuCl (whose measured phonon we took from memory), and holes, edges of d or f bands and compounds of Pb, Bi or Po weren't tested."}, "notes": ["Masses are in electron masses, at the polar phonons' energy from each band edge, and α is the Fröhlich coupling. The model leaves out short-range forces, which can trap a carrier whatever its α.", "The remaining notes are on the crystal's structure and ground state.", "The gap in r²SCAN is typically 20 to 30% too narrow, by our tests."], "values": {"electron_frohlich_coupling": 1.67, "electron_polaron_binding_meV": 142, "electron_polaron_mass_m_e": 0.7, "hole_frohlich_coupling": null, "hole_polaron_binding_meV": null, "hole_polaron_mass_m_e": null, "mean_longitudinal_polar_phonon_meV": 83}, "structure": {"cell": {"a": 7.622}, "sites": [["Zn", "8c", 0.1711, 0.1711, 0.1711], ["B", "12d", 0.25, 0.5, 0], ["O", "24g", 0.1429, 0.1429, 0.425], ["S", "2a", 0, 0, 0]], "relaxed_in": "r²SCAN", "starting_structure": "a measured one from the Crystallography Open Database"}, "ground_state": {"method": "r²SCAN", "program": "dft", "energy_above_hull_meV_per_atom": 0, "magnetic_order": "none"}, "notes_on_the_results": {"notes": ["ε∞ is 3.26 and ε₀ is 7.40, and 1/ε∞ − 1/ε₀, as a mean over directions, is 0.172. The longitudinal polar modes that screen most lie between 26 and 143 meV. One mean stands for them only roughly.", "Electrons, at Γ: the conductivity mass is 0.51, and α uses ⟨√m⟩² = 0.51. Summed over the polar modes, α is 1.67, and with a mean phonon of 83 meV the length √(ħ/2mω) is 9.4 Å. The polaron is bound by 142 meV, and its mass is 0.70.", "Holes, at Γ: the conductivity mass is 3.9, and α uses ⟨√m⟩² = 4.6, over 3 bands. Summed over the polar modes, α is 5.02, and with a mean phonon of 83 meV the length √(ħ/2mω) is 3.1 Å. The polaron is bound by 450 meV, and its mass is 25. With the band's anisotropy, the coupling is taken to add to the polaron's mass as α = 5.93 would in a round band. The bands' mixing, which is left out, would make the polaron heavier. By direction and band, the masses run from about 0.64 to 23 or more, so one mass stands for them only roughly. The polaron's mass is unsure, since at so strong a coupling it rises steeply with any error in α, and the carrier may trap itself. None of these numbers for the holes counts as a value, since in r²SCAN another valley, or a flat stretch of the band, lies within 0.05 eV of their edge, and the model leaves that out."]}, "run_times": {"this_property": ["r²SCAN DFPT Γ-point phonons, permittivity and Born charges with their ground state (23 atoms, 4×4×4 k-mesh): 2.5 min on 16 vCPUs (AMD EPYC).", "r²SCAN single point with band energies (23 atoms, 4×4×4 k-mesh, bands at 49 k-points): 5 s on 16 vCPUs (AMD EPYC).", "r²SCAN single point with band energies, 2 runs (23 atoms, 4×4×4 k-mesh, bands at 14 k-points): 8 to 15 s each on 4 vCPUs (AMD EPYC).", "Together these used 43 vCPU-minutes."]}}